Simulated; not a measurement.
{"formula": "RhTe2", "space_group": "P-3m1", "property": "pair of antisites", "of": {"defect": "Rh and Te on each other's sites", "charge": 0}, "method": {"name": "r²SCAN+rVV10 supercell, relaxed in a fixed cell", "program": "dft", "known_error": "It wasn't checked against measurement; in our tests larger cells changed it by up to 0.52 eV, and may change it by more where the two atoms aren't neighbours or leave their sites."}, "notes": ["Two nearby atoms of unlike elements, from among Rh and Te, were exchanged in a supercell of 54 atoms that repeats every 11.8 Å, and all atoms were relaxed in the fixed cell.", "The values leave out spin–orbit coupling.", "The remaining notes are on the crystal's structure and ground state.", "A real form can lie above another if it is made at high pressure or temperature. DFT can also misrank two forms, as r²SCAN puts rutile above anatase, and hcp Co above bcc."], "structure": {"cell": {"a": 3.922, "c": 5.405}, "sites": [["Rh", "1a", 0, 0, 0], ["Te", "2d", "1/3", "2/3", 0.254]], "relaxed_in": "r²SCAN+rVV10", "starting_structure": "a calculated one from the Materials Project"}, "values": {"energy_to_exchange_two_nearby_atoms_eV": 3.11}, "ground_state": {"method": "r²SCAN+rVV10", "program": "dft", "energy_above_hull_meV_per_atom": 38, "magnetic_order": "none"}, "notes_on_the_results": {"notes": ["The pair is Rh–Te (2.65 Å), whose exchange takes 3.11 eV.", "The mean distance to the atoms that were nearest to each site goes from 2.65 to 3.01 Å with Te on Rh's site (5 Te and 1 Rh, which end at 2.52 to 3.58 Å) and from 2.65 to 2.81 Å with Rh on Te's site (1 Te and 2 Rh, which end at 2.52 to 2.95 Å). Those atoms are each site's nearest before the swap, and needn't be so afterwards. The distances that shorten by 0.4 Å or more, to under 3.6 Å, are 1 Rh–Te from 3.49 to 2.70 Å, 2 Rh–Te from 3.49 to 2.85 Å and 2 Rh–Te from 3.92 to 3.43 Å. In all, 1 Te and 1 Rh move by 0.7 to 0.8 Å.", "The final run's finer k-points raised the swap's energy by 0.14 eV, which is included. A learned potential (PET-OMat) gave DFT its first guess, and found no other low minimum by pushing the atoms around this pair, leaving aside any in which it goes back.", "The remaining notes are on the crystal's structure and ground state.", "The crystal lies 38 meV per atom above another structure of this formula, one built by analogy with a form of IrTe₂, in space group C2/m."]}, "run_times": {"this_property": ["The learned potential PET-OMat, relaxations of a supercell with an antisite pair (54 atoms, 1 defect position): 26 s on 16 vCPUs (AMD EPYC).", "r²SCAN+rVV10 relaxation in a fixed cell, 2 runs (54 atoms, 16 k-points): 98 s (7 steps) and 2.2 min (5 steps) on 16 vCPUs (Intel Xeon).", "r²SCAN+rVV10 single point, 3 runs (54 atoms): from 2.0 min (16 k-points, spin-polarised) to 5.6 min (5×5×5 k-mesh) on 16 vCPUs (Intel Xeon), summing to 11 min.", "r²SCAN+rVV10 single point, 2 runs (3 atoms): 7 s (288 k-points) and 18 s (2,250 k-points) on 4 vCPUs (Intel Xeon).", "Together these used 4.0 vCPU-hours.", "Its runs, timed or not, include those on the perfect crystal."]}}